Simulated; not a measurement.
{"formula": "NbMo", "space_group": "Imma", "property": "orbital make-up of the electronic states", "method": {"name": "r²SCAN, with Löwdin's projections of the states", "program": "our DFT code", "known_error": "In our tests on 61 crystals, our DFT code and VASP agreed within 0.05 eV on a centre and 1 point on a share nine times in ten, but another choice of orbitals often changes a share by 10 to 60% of itself, and typically moves a centre by 0.1 eV, or by 0.3 for an early metal's d and 0.7 for a metal's p."}, "notes": ["Our DFT code projects the states on free atoms' orbitals, made orthogonal by Löwdin's method, and our own script averages over energy, so counts and shares are approximate.", "A shell's centre is the mean energy of the middle 80% of its filled states, over all its element's atoms, and its marks are the means around their 10% and 90% points. Its count includes its share of the bonds, so a formally empty shell has one too.", "Energies are from the Fermi level, and states are counted down to −17 eV. A shell may have gaps between its marks, so its centre is a mean and needn't be a level. Weight in a distant band can pull a mark far out, and the centre too.", "Densities of states are of both spins, and are converged to about 5%, except beside narrow peaks and in dips. Those at the Fermi level are averaged over about 0.1 eV, so beside a steep edge they take in its tail.", "The rest of the states lies in shells that aren't named, such as most elements' outer s, or in no orbital, as between the atoms. Most metals' empty p shells aren't projected on, so their neighbours' counts and shares take in part of that weight."], "values": {"filled_shells": {"Nb 4d": {"electrons_per_atom": 4.2, "centre_eV": -2.14, "lower_mark_eV": -3.9, "upper_mark_eV": -0.6}, "Mo 4d": {"electrons_per_atom": 5.2, "centre_eV": -2.17, "lower_mark_eV": -3.8, "upper_mark_eV": -0.7}}, "states_at_the_fermi_level_per_eV_per_atom": 0.55, "mean_states_per_eV_per_atom_in_ranges_from_the_fermi_level": {"−1.5 to 0 eV": 1.18, "−0.3 to 0 eV": 0.64, "0 to 0.3 eV": 0.54, "0 to 1.5 eV": 0.56}, "shares_at_the_fermi_level_percent": {"Nb 4d": 46, "Mo 4d": 35, "the rest": 19}, "states_at_the_fermi_level_per_eV_per_atom_of_its_element": {"Nb 4d": 0.5, "Mo 4d": 0.38}}, "structure": {"cell": {"a": 3.214, "b": 4.515, "c": 9.21}, "sites": [["Nb", "4e", 0, 0.25, 0.1206], ["Mo", "4e", 0, 0.25, 0.6296]], "relaxed_in": "r²SCAN", "starting_structure": "a calculated one from the Alexandria database"}, "ground_state": {"method": "r²SCAN", "program": "our DFT code", "energy_above_hull_meV_per_atom": 9, "magnetic_order": "none"}, "notes_on_the_results": {"notes": ["Within 1.5 eV of the Fermi level the density of states, per eV and atom and averaged over about 0.1 eV, is highest (1.73) at −0.95 eV. It stays above half of that from −2.53 to −0.38 eV, which reaches beyond those 1.5 eV. Within 1.5 eV of the Fermi level it is lowest (0.46) at +0.40 eV.", "The remaining notes are on the crystal's structure and ground state.", "The crystal lies 9 meV per atom above another structure of this formula, one from OQMD in space group Pm-3m."]}, "run_times": {"this_property": ["Our DFT code, r²SCAN single point with density of states (4 atoms, 12×12×12 k-mesh, 22×22×22 k-mesh for the density of states): 13 s on 16 vCPUs (AMD EPYC)."]}}